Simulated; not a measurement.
{"formula": "LiGaSi", "space_group": "F-43m", "property": "refractive index and optical absorption", "method": {"name": "r²SCAN by independent particles, moved to HSE06's gap, without excitons, local fields, phonons or spin–orbit coupling", "program": "dft", "known_error": "In our tests on 54 crystals with direct gaps over 1.2 eV, it missed the refractive index measured below the gap by 3% on average, while Abbe numbers were about a quarter too high, and absorption near the edge was often only half the measured."}, "notes": ["Coordinates of k are in the reciprocal axes of the conventional cell.", "The remaining notes are on the crystal's structure and ground state.", "A real form can lie above another if it is made at high pressure or temperature. DFT can also misrank two forms, as r²SCAN puts rutile above anatase, and hcp Co above bcc."], "caution": "Some of these results are doubtful; see the notes after them.", "values": {"refractive_index_at_long_wavelengths": 3.97, "electronic_permittivity": 15.7, "refractive_index_at_589_nm": 5.76, "abbe_number": null, "onset_of_direct_absorption_at_1_per_μm_eV": 2.14, "onset_above_band_gap_eV": 1.59, "onset_of_direct_absorption_at_10_per_μm_eV": 2.16, "direct_absorption_at_589_nm_per_μm": 0, "efficiency_of_an_ideal_solar_cell_0.5_μm_thick_by_direct_absorption_percent": 2.6}, "structure": {"cell": {"a": 5.828}, "sites": [["Li", "4a", 0, 0, 0], ["Ga", "4c", 0.25, 0.25, 0.25], ["Si", "4b", 0.5, 0.5, 0.5]], "relaxed_in": "r²SCAN", "starting_structure": "a calculated one from the Materials Project"}, "ground_state": {"method": "r²SCAN", "program": "dft", "energy_above_hull_meV_per_atom": 44, "magnetic_order": "none"}, "notes_on_the_results": {"notes": ["Every transition is moved up by 0.38 eV, which makes the least direct gap 2.14 eV, as in HSE06. The band gap in HSE06 is 0.55 eV, and without phonons nothing is absorbed between the two.", "The transition across r²SCAN's least direct gap, at a point near k = (0.06, 0.05, 0), is allowed: its Kane energy 2|p|²/m is 6.38 eV, as a mean over polarisations. Another strong transition lies only 0.11 eV higher, and isn't counted.", "Up to 9 eV, the mean ε₂, smoothed, has peaks of 26 at 2.6 eV and 39 at 4.1 eV.", "The index rises by 0.5604 from 656 to 486 nm, for an Abbe number of 8.6, which doesn't count, since the crystal absorbs at or near those wavelengths.", "Sunlight (AM1.5G) offers 64.7 mA/cm² above the band gap of 0.55 eV, of which a film 500 nm thick on a mirror, with no reflection at its front, absorbs 11.7 by direct transitions. With only the radiative loss of a perfect absorber with that gap, a film's efficiency would be 2.6%. With so indirect a gap a real film also absorbs with a phonon's help, as silicon does, and could be far more efficient.", "The onsets share the error of HSE06's gap. In our tests on 27 semiconductors to which it gave under 1 eV, HSE06 missed the measured gap by 0.2 eV on average.", "The remaining notes are on the crystal's structure and ground state.", "Another structure of this formula, one built by analogy with a form of LiGaGe, in space group P6_3mc, lies 37 meV per atom below the crystal.", "In r²SCAN, a gap as narrow as this crystal's is often half the real one, or less."]}, "run_times": {"this_property": ["HSE06 single point with band energies (3 atoms, 7×7×7 k-mesh, bands at 6 k-points): 16 s on 16 vCPUs (AMD EPYC).", "r²SCAN single point with independent-particle optics, 2 runs (3 atoms, 9×9×9 k-mesh): 4 s (1 k-point for the optics, 6 empty bands) and 6 s (11 empty bands) on 4 vCPUs (AMD EPYC).", "Together these used 4.9 vCPU-minutes."]}}